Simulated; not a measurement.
{"material": "amorphous Si₈₄Ta₁₆ oxide", "family": "silicate, aluminate and oxynitride glasses", "design": {"Al": 0, "Mg": 0, "Sr": 0, "La": 0, "Y": 0, "Sc": 0, "Ta": 16, "Ti": 0, "nitrogen": 0}, "nominal_atomic_percent": {"Si": 27.27, "Ta": 5.2, "O": 67.53}, "method": "A learned potential (a NEP fitted to r²SCAN) cooled 16 melts of about 400 atoms from 4024 K at 7 K/ps in LAMMPS. Anions were kept from pairing in the melts, and any percentage of N in the name is of the anions. The densities and neighbours are the potential's, at 300 K, over the 16 that stayed amorphous. The mean coordination counts the anions around a cation, which lie within 2.1 Å of Si and 2.6 Å of Ta. The neighbours are counted in the same way. The rest are means over small cells, which the potential quenched faster. r²SCAN in the DFT code relaxed the atoms without spin, in a cell whose volume the potential had set, and HSE06 was run on the result. A gap lies between a cell's highest filled and lowest empty levels at Γ, so tail and defect states count. The formation energy is from the elements' crystals and O₂ and N₂ molecules, with no correction. The quench is many orders of magnitude faster than any real melt's, and the glass has no hydrogen or pores, so a deposited film may be denser or lighter. This composition may crystallise or unmix when it is really melted.", "check_against_measurements": {"summary": "This method's density was compared with 56 measurements on bulk silicate, aluminate and oxynitride glasses, of which 23 were new after the potential's last refit. It was 4% low on average and 11% low at worst, in the only glass with Ta, and a change between two glasses was off by 3.7% (root mean square). Only one glass had Ti, and every one with nitrogen also had Mg, Sr, Sc, Y or La. The number density is the same quantity over the known mean mass, so it has the same errors. No deposited film was compared, and nor was any gap, formation energy or coordination number.", "properties": {"density": {"bar": "met", "least_change_taken_as_resolved": "8%"}, "number density": {"bar": "met", "least_change_taken_as_resolved": "8%"}}}, "density_g_per_cm3": {"mean": 2.954, "standard_error": 0.011}, "atoms_per_nm3": {"mean": 63.848, "standard_error": 0.239}, "mean_coordination": {"mean": 4.178, "standard_error": 0.006}, "formation_energy_ev_per_atom": {"mean": -2.9, "standard_error": 0.005}, "r2scan_gap_ev": {"mean": 4.285, "standard_error": 0.179}, "hse06_gap_ev": {"mean": 5.455, "standard_error": 0.178}, "each_glass_density_g_per_cm3": [2.975, 2.977, 2.93, 2.968, 2.98, 2.897, 3.019, 2.924, 2.995, 2.954, 2.895, 2.974, 2.998, 2.948, 2.847, 2.975], "neighbours": {"Si": {"O": {"number": 4.001, "distance_angstrom": 1.624}}, "Ta": {"O": {"number": 5.108, "distance_angstrom": 1.948}}}, "small_cells": {"asked": 6, "relaxed": 6, "with_hse06": 6, "whose_relaxation_ended_early": 0, "with_crystalline_order": 0}, "run_times": ["a learned potential's quench at 7 K/ps in LAMMPS, 4 melts to a run, 4 runs (397 to 401 atoms): 3,185 to 3,726 s each on 4 vCPUs (AMD EPYC).", "a learned potential's quench of 6 small cells in LAMMPS (80 atoms): 226 s on 4 vCPUs (AMD EPYC).", "r²SCAN relaxation, 6 runs (80 atoms): 30 to 103 s each on 16 vCPUs (Intel Xeon).", "r²SCAN single point, 6 runs (80 atoms): 4 to 10 s each on 16 vCPUs (AMD EPYC, Intel Xeon).", "HSE06 single point, 6 runs (80 atoms): 16 to 52 s each on 16 vCPUs (AMD EPYC, Intel Xeon)."]}